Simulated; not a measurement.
{"material": "amorphous SiO₂/largely crystalline HfO₂ with an oxide layer of 50% Al and 50% Lu", "family": "dipole layers between amorphous silica and largely crystalline hafnia", "design": {"dopant": "Al", "codopant": "Lu", "share": 50}, "added_cations_1e14_per_cm2": {"Al": 3.63, "Lu": 3.63}, "method": "Learned potentials made this structure. NEP89 quenched the two films, and PET-MAD relaxed them, and then, with every mass set to 25 u, melted the middle of the stack at 5000 K, held it at 3200 K for 4.5 ps, cooled it to 1400 K in 9 ps and then to 100 K, and relaxed it. r²SCAN at 500 eV (PAW, Γ point, dipole correction) then relaxed it for up to 12 steps, towards 0.12 eV/Å. Atoms tagged 0 stayed where the potentials put them, and those tagged 2 moved as one body. The undoped stacks' and crystalline oxides' values were calculated beforehand in the DFT code, with the same PAW files. A threshold shift is the vacuum step of a blank, which is the same stack with a layer of HfO₂, less this stack's.", "check_against_measurements": "This method missed its check: for six elements, differences between mean shifts were 0.32 V off, where 0.25 was allowed and predicting no change gives 0.44. That supports a large change's direction, and not its size. The other quantities are unchecked. Measured with Al alone, in other stacks: +40 mV for each 10¹⁴/cm² (Suarez-Segovia et al., IEEE Electron Device Letters), and +0.12 V for 0.56 nm of its oxide (Zheng et al., IEEE Transactions on Electron Devices, 2022). No measured shift was compared for Lu.", "limits": "There is no silicon channel, gate metal or fixed charge, and the layer was put at the interface by hand. The potentials have no explicit long-range electrostatics. PET-MAD's energies favour large dipoles more than r²SCAN's do, so it probably exaggerates differences between layers. The slab's free faces can set its gap. The melt's height is fixed by an assumed volume for each oxide, which the added thickness mostly repeats.", "note": "This is one small glass. Its step scatters from glass to glass by 0.6 to 1.2 V, depending on the layer, so only the mean of many is a prediction. A state's shares are as the DFT code divides it among the atoms, and another division would give other shares.", "zero_of_the_shifts": "The blank only adds HfO₂ to HfO₂, which should shift nothing, yet its vacuum step lies 0.26 ± 0.05 V from that of the stack with no layer, for an unknown cause. So the zero of these shifts is unsure by about that much, and those from the blank were mostly more negative than the measured ones. This layer's mean shift is negative from the blank and positive from the stack with no layer, so the calculation doesn't show which way it moves a threshold.", "threshold_shift_of_all_cells_V": {"mean": -0.135, "standard_error": 0.084, "cells": 128, "mean_from_the_stack_with_no_layer": 0.13}, "r2SCAN": {"vacuum_step_hafnia_less_silica_eV": -2.13, "slab_gap_eV": 4.145, "highest_filled_state_shares": {"Si": 0.02, "O": 0.94, "Hf": 0.01, "Al": 0.01, "Lu": 0.02}, "lowest_empty_state_shares": {"Si": 0.0, "O": 0.43, "Hf": 0.56, "Al": 0.0, "Lu": 0.01}, "threshold_shift_V": -0.012, "largest_force_left_eV_per_angstrom": 0.468, "dopants": {"Al": {"effective_coordination_number": 4.41, "oxygen_bond_angstrom": 1.807, "share_of_its_oxygens_on_Si": 0.35, "share_of_its_oxygens_on_Hf": 0.53}, "Lu": {"effective_coordination_number": 5.3, "oxygen_bond_angstrom": 2.203, "share_of_its_oxygens_on_Si": 0.37, "share_of_its_oxygens_on_Hf": 0.53}}, "Si_O_Si_bridges": 43, "oxygens_on_one_Si": 10, "O_O_bonds": 0}, "structure_from_the_learned_potentials": {"cell_angstrom": [10.5, 10.5, 29.0], "elements": "Si Si O O O Si O Si Si O O Si O O Si O O O O O O Si O O Si Si Si Si O O O Si O O O O Si O Si O O O O O Si O O O Si O O Si O Si O O Si O O O Si O Si O O O O O Si O Si O Hf O Hf O O O O O O O O O Hf Hf Hf Hf O O O O O O O Hf Hf Hf O O O O O Hf Hf O O O O Hf O Hf O O O Hf O Hf Hf O Hf O O Hf O O O O Hf Hf Hf O Hf O O O O O Hf O Hf O O O O O O O O O Al Al Al O O O Al O O Lu O Lu Lu Lu", "tags": "11010011101110000100101101000010011000100000001101111100010111110011101111111111112121212122211211222122222122221212212212121221212111212111122211111111111111111111", "positions_angstrom": [[8.549, 6.002, 14.748], [5.638, 7.548, 9.716], [6.332, 1.3, 5.36], [1.964, 5.226, 12.913], [5.314, 8.679, 8.568], [4.929, 1.329, 6.214], [4.144, 5.1, 14.551], [8.01, 3.362, 10.676], [1.276, 9.912, 11.596], [9.841, 3.925, 7.087], [5.167, 0.396, 12.336], [8.115, 10.252, 13.426], [1.155, 3.28, 11.59], [1.359, 10.039, 5.607], [8.41, 9.022, 7.554], [3.289, 8.158, 5.787], [5.456, 6.79, 6.583], [8.062, 4.742, 11.545], [3.045, 9.826, 7.8], [9.927, 9.384, 7.125], [4.528, 6.464, 10.16], [8.284, 3.799, 7.549], [2.88, 9.406, 11.609], [5.464, 1.188, 15.891], [10.483, 0.13, 6.252], [9.062, 6.006, 11.748], [7.74, 1.018, 6.134], [6.879, 6.454, 7.278], [4.402, 2.863, 6.294], [0.426, 1.409, 7.122], [1.056, 0.838, 10.81], [3.821, 6.833, 6.566], [3.861, 0.31, 5.524], [5.177, 2.791, 13.398], [7.173, 5.167, 14.339], [8.003, 7.577, 6.949], [0.567, 2.962, 7.513], [3.082, 6.84, 8.044], [0.38, 2.289, 10.593], [7.867, 2.301, 7.121], [8.279, 9.181, 9.146], [9.19, 0.723, 5.381], [6.716, 6.516, 8.897], [3.444, 5.372, 5.94], [4.472, 10.071, 8.573], [1.948, 3.514, 6.939], [9.113, 0.053, 14.737], [4.302, 0.188, 10.01], [2.856, 9.693, 6.17], [9.277, 6.256, 13.326], [6.715, 2.486, 11.189], [3.419, 5.764, 9.232], [5.513, 8.554, 11.065], [5.712, 5.22, 15.04], [8.104, 3.951, 9.141], [0.556, 2.949, 9.132], [3.469, 4.04, 6.889], [0.179, 8.963, 10.754], [7.447, 10.14, 6.916], [6.983, 9.21, 13.889], [6.05, 1.789, 12.537], [1.664, 6.425, 15.334], [1.37, 4.882, 11.488], [9.28, 2.358, 10.918], [3.98, 4.497, 8.394], [5.157, 0.792, 7.748], [2.268, 5.292, 10.212], [8.554, 9.911, 11.879], [4.46, 9.819, 11.354], [7.414, 4.981, 6.853], [9.034, 8.891, 10.666], [8.537, 7.379, 11.037], [7.537, 6.518, 19.54], [0.568, 10.031, 17.661], [7.627, 1.35, 19.438], [10.487, 5.634, 11.122], [9.259, 2.752, 19.928], [7.548, 5.039, 18.067], [9.35, 0.203, 19.624], [2.294, 0.182, 19.649], [5.708, 5.476, 19.698], [7.807, 2.514, 17.708], [2.34, 9.672, 23.631], [5.862, 7.978, 20.041], [2.338, 2.988, 22.106], [2.283, 3.878, 18.085], [5.837, 8.236, 22.111], [9.224, 9.092, 18.254], [4.088, 6.833, 21.625], [7.648, 10.428, 17.72], [9.339, 9.668, 23.636], [7.587, 9.355, 21.819], [2.337, 1.612, 23.578], [9.403, 8.018, 19.969], [1.893, 7.173, 17.78], [4.09, 0.322, 23.203], [2.385, 9.159, 18.228], [9.31, 3.979, 18.285], [2.338, 6.862, 23.581], [0.588, 9.355, 21.816], [0.591, 6.834, 21.624], [5.886, 0.248, 19.665], [0.588, 4.105, 21.813], [5.838, 2.988, 22.106], [7.589, 0.321, 23.204], [2.336, 4.42, 23.632], [7.586, 6.835, 21.625], [10.045, 7.413, 17.587], [4.087, 1.584, 21.622], [7.588, 5.572, 23.204], [0.59, 1.583, 21.62], [9.338, 2.987, 22.105], [9.376, 5.444, 19.72], [5.839, 4.416, 23.635], [2.916, 0.927, 15.264], [4.088, 5.572, 23.206], [7.589, 1.583, 21.621], [5.873, 9.19, 18.356], [0.589, 5.571, 23.203], [9.338, 6.858, 23.578], [0.596, 1.277, 19.504], [4.088, 4.106, 21.818], [2.264, 5.317, 19.712], [9.338, 8.237, 22.11], [2.276, 8.003, 20.012], [4.091, 9.358, 21.814], [9.338, 1.607, 23.574], [0.549, 5.057, 17.852], [2.339, 8.238, 22.108], [4.064, 1.366, 19.479], [0.589, 0.322, 23.202], [4.231, 7.944, 18.144], [3.926, 6.517, 19.556], [3.998, 5.266, 17.807], [5.838, 9.666, 23.64], [4.052, 10.456, 17.912], [9.339, 4.418, 23.633], [2.35, 2.682, 19.892], [5.731, 4.069, 18.203], [8.19, 7.406, 15.433], [0.615, 6.585, 19.428], [5.839, 1.606, 23.573], [7.589, 4.106, 21.816], [5.835, 6.857, 23.581], [4.044, 2.696, 17.933], [5.591, 6.78, 15.518], [0.53, 2.57, 17.988], [2.8, 9.077, 16.087], [5.593, 9.183, 16.246], [5.785, 4.008, 16.135], [6.661, 8.19, 15.243], [2.324, 5.007, 14.55], [0.377, 6.268, 16.525], [7.47, 7.937, 18.111], [2.3, 3.83, 15.914], [9.575, 5.248, 15.768], [4.199, 10.401, 16.067], [7.354, 1.258, 13.465], [0.934, 9.986, 13.16], [7.488, 1.221, 15.926], [5.898, 2.746, 19.824], [3.526, 7.021, 16.284], [1.138, 10.323, 15.137], [4.129, 2.706, 15.217]]}, "structure_after_r2SCAN": {"cell_angstrom": [10.5, 10.5, 29.0], "elements": "Si Si O O O Si O Si Si O O Si O O Si O O O O O O Si O O Si Si Si Si O O O Si O O O O Si O Si O O O O O Si O O O Si O O Si O Si O O Si O O O Si O Si O O O O O Si O Si O Hf O Hf O O O O O O O O O Hf Hf Hf Hf O O O O O O O Hf Hf Hf O O O O O Hf Hf O O O O Hf O Hf O O O Hf O Hf Hf O Hf O O Hf O O O O Hf Hf Hf O Hf O O O O O Hf O Hf O O O O O O O O O Al Al Al O O O Al O O Lu O Lu Lu Lu", "tags": "11010011101110000100101101000010011000100000001101111100010111110011101111111111112121212122211211222122222122221212212212121221212111212111122211111111111111111111", "positions_angstrom": [[8.444, 6.122, 14.525], [5.617, 7.534, 9.709], [6.332, 1.3, 5.36], [1.801, 5.494, 12.676], [5.314, 8.679, 8.568], [4.929, 1.329, 6.214], [4.053, 5.461, 14.224], [7.955, 3.335, 10.63], [1.224, 9.906, 11.554], [9.841, 3.925, 7.087], [5.14, 0.396, 12.302], [8.112, 10.552, 13.372], [1.122, 3.315, 11.592], [1.359, 10.039, 5.607], [8.41, 9.022, 7.554], [3.289, 8.158, 5.787], [5.456, 6.79, 6.583], [7.935, 4.708, 11.515], [3.045, 9.826, 7.8], [9.927, 9.384, 7.125], [4.508, 6.448, 10.162], [8.284, 3.799, 7.549], [2.831, 9.405, 11.588], [5.241, 1.452, 15.602], [10.483, 0.13, 6.252], [8.98, 5.949, 11.627], [7.74, 1.018, 6.134], [6.879, 6.454, 7.278], [4.402, 2.863, 6.294], [0.426, 1.409, 7.122], [1.019, 0.851, 10.804], [3.821, 6.833, 6.566], [3.861, 0.31, 5.524], [5.003, 2.914, 13.075], [7.042, 5.361, 14.098], [8.003, 7.577, 6.949], [0.567, 2.962, 7.513], [3.082, 6.84, 8.044], [0.349, 2.307, 10.592], [7.867, 2.301, 7.121], [8.279, 9.181, 9.146], [9.19, 0.723, 5.381], [6.716, 6.516, 8.897], [3.444, 5.372, 5.94], [4.472, 10.071, 8.573], [1.948, 3.514, 6.939], [9.19, 0.58, 14.527], [4.266, 0.195, 10.001], [2.856, 9.693, 6.17], [9.364, 6.099, 13.194], [6.611, 2.456, 10.951], [3.41, 5.761, 9.212], [5.471, 8.548, 11.064], [5.589, 5.505, 14.797], [8.104, 3.951, 9.141], [0.556, 2.949, 9.132], [3.469, 4.04, 6.889], [0.106, 8.968, 10.747], [7.447, 10.14, 6.916], [7.028, 9.767, 14.298], [5.924, 1.865, 12.327], [1.559, 6.802, 15.066], [1.244, 4.92, 11.32], [9.245, 2.36, 10.927], [3.98, 4.497, 8.394], [5.157, 0.792, 7.748], [2.173, 5.289, 10.07], [8.434, 9.919, 11.889], [4.415, 9.812, 11.331], [7.414, 4.981, 6.853], [8.968, 8.892, 10.677], [8.448, 7.388, 11.06], [7.289, 7.031, 19.102], [0.296, 10.465, 17.322], [7.399, 1.85, 19.075], [10.32, 5.538, 10.849], [9.04, 3.23, 19.538], [7.261, 5.513, 17.682], [9.088, 0.665, 19.234], [2.016, 0.654, 19.3], [5.455, 6.016, 19.334], [7.611, 2.96, 17.342], [2.084, 10.171, 23.25], [5.826, 8.557, 19.642], [2.081, 3.487, 21.724], [2.048, 4.276, 17.705], [5.581, 8.736, 21.73], [8.975, 9.568, 17.852], [3.832, 7.332, 21.244], [7.361, 10.866, 17.366], [9.083, 10.167, 23.255], [7.331, 9.854, 21.437], [2.081, 2.111, 23.197], [9.033, 8.504, 19.558], [1.663, 7.587, 17.456], [3.834, 0.822, 22.822], [2.113, 9.602, 17.917], [9.058, 4.5, 17.799], [2.082, 7.361, 23.2], [0.332, 9.854, 21.434], [0.335, 7.334, 21.243], [5.623, 0.772, 19.29], [0.332, 4.604, 21.432], [5.582, 3.488, 21.724], [7.333, 0.82, 22.823], [2.08, 4.919, 23.251], [7.33, 7.334, 21.244], [9.805, 7.846, 17.249], [3.831, 2.083, 21.24], [7.332, 6.071, 22.823], [0.334, 2.082, 21.239], [9.082, 3.487, 21.724], [9.095, 5.924, 19.3], [5.583, 4.916, 23.253], [2.711, 1.314, 14.924], [3.832, 6.071, 22.825], [7.333, 2.083, 21.24], [5.584, 9.693, 18.003], [0.333, 6.07, 22.822], [9.082, 7.358, 23.197], [0.314, 1.772, 19.129], [3.832, 4.605, 21.436], [1.989, 5.747, 19.439], [9.082, 8.737, 21.728], [1.962, 8.458, 19.669], [3.835, 9.857, 21.433], [9.082, 2.107, 23.193], [0.386, 5.501, 17.578], [2.083, 8.737, 21.727], [3.791, 1.807, 19.123], [0.333, 0.822, 22.82], [3.946, 8.401, 17.945], [3.595, 6.899, 19.221], [3.731, 5.692, 17.467], [5.581, 10.165, 23.258], [3.782, 10.876, 17.577], [9.083, 4.917, 23.251], [2.084, 3.144, 19.52], [5.469, 4.536, 17.882], [8.166, 7.609, 14.999], [0.356, 7.02, 19.097], [5.583, 2.105, 23.192], [7.333, 4.605, 21.434], [5.579, 7.356, 23.199], [3.824, 3.11, 17.594], [5.572, 6.98, 15.467], [0.3, 2.998, 17.568], [2.491, 9.497, 15.831], [5.097, 9.333, 15.915], [5.592, 4.25, 15.842], [6.652, 8.428, 15.405], [2.226, 5.398, 14.292], [0.279, 6.731, 16.265], [7.15, 8.381, 17.437], [2.151, 4.184, 15.597], [9.357, 5.444, 15.721], [3.928, 10.733, 15.714], [7.296, 1.528, 13.238], [0.835, 9.97, 13.094], [7.259, 1.638, 15.576], [5.672, 3.264, 19.487], [3.462, 7.545, 15.973], [0.878, 10.768, 14.938], [3.953, 3.026, 14.887]]}, "run_times": ["melt and quench of 2 cells with the learned potential PET-MAD, 64 runs (164 atoms): 1,995 to 9,779 s each on 4 vCPUs (AMD EPYC, Intel Xeon).", "r²SCAN relaxation, 128 runs (164 atoms): 112 to 1,323 s each on 16 vCPUs (AMD EPYC, Intel Xeon).", "HSE06 single point, 4 runs (164 atoms): 465 to 847 s each on 16 vCPUs (AMD EPYC, Intel Xeon)."]}